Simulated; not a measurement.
{"material": "amorphous Ge₃₈Sb₆Te₂₉Se₂₇", "nominal_atomic_percent": {"Ge": 38.0, "Sb": 6.0, "Se": 27.0, "Te": 29.0}, "how_its_cells_were_made": "A learned potential (a NEP) cooled 6 melts of about 100 atoms (starting temperature 1200 K) at 0.7 K/ps, under 0.3 GPa, and another, PET-MAD, annealed them. VASP, in r²SCAN+rVV10 without spin, then relaxed each glass's atoms and volume at 0 K. The melts were cooled under a load, which was chosen to bring six trial glasses near their measured densities. So fast a quench leaves more disorder than a real glass has, and the composition may really crystallise or unmix.", "cell": "Number 4 of 6. One cell's values scatter about the glass's.", "atoms_in_the_cell": {"Ge": 38, "Sb": 6, "Se": 27, "Te": 29}, "structure": {"method": "A learned potential's quench, last relaxed in r²SCAN+rVV10 by our DFT code.", "cubic_cell_side_angstrom": 14.372, "positions_angstrom": {"Ge": [[10.83, 1.19, 5.81], [13.66, 6.32, 4.94], [11.02, 9.66, 4.19], [2.19, 3.48, 0.91], [8.5, 2.03, 12.78], [3.15, 13.96, 6.02], [6.79, 8.94, 4.18], [2.9, 7.87, 4.56], [6.26, 1.85, 5.18], [10.53, 4.48, 5.52], [1.36, 3.31, 5.56], [0.74, 7.45, 0.94], [4.01, 11.29, 0.41], [0.45, 11.52, 11.19], [12.63, 7.9, 3.21], [13.21, 5.6, 11.53], [13.98, 10.79, 1.09], [4.78, 5.14, 13.59], [3.61, 8.45, 13.32], [11.78, 13.06, 2.42], [9.46, 2.02, 1.96], [5.81, 8.4, 8.23], [0.7, 2.16, 11.38], [7.29, 10.22, 13.42], [6.39, 10.62, 10.12], [3.0, 1.97, 2.88], [7.15, 3.5, 1.96], [3.34, 10.17, 5.56], [9.67, 13.26, 5.43], [5.75, 12.44, 6.74], [12.42, 9.07, 12.32], [12.38, 3.37, 8.93], [6.34, 0.44, 11.05], [0.19, 12.8, 9.03], [10.73, 6.75, 8.97], [12.62, 14.22, 8.63], [0.66, 12.96, 0.68], [2.25, 5.5, 2.57]], "Sb": [[11.67, 10.42, 8.82], [3.57, 5.07, 7.44], [6.86, 7.54, 1.52], [10.32, 7.47, 13.03], [9.02, 6.81, 5.38], [6.54, 3.89, 10.03]], "Se": [[4.02, 2.86, 13.94], [5.31, 10.96, 4.33], [13.54, 0.17, 1.74], [0.09, 4.44, 3.61], [5.08, 5.61, 1.69], [9.17, 9.26, 0.26], [1.47, 0.98, 4.51], [10.89, 8.45, 6.27], [7.43, 0.04, 6.39], [2.86, 12.95, 1.71], [8.08, 11.56, 11.69], [13.09, 1.11, 6.66], [9.7, 2.91, 7.15], [3.48, 9.11, 1.26], [6.89, 0.38, 13.4], [1.84, 12.0, 5.31], [6.35, 11.58, 0.82], [9.53, 13.95, 2.49], [10.96, 4.79, 10.52], [0.2, 9.41, 13.61], [7.5, 3.71, 4.41], [13.95, 10.93, 7.63], [3.51, 4.0, 4.21], [12.68, 6.71, 1.17], [12.58, 5.05, 6.65], [11.66, 11.19, 0.91], [4.72, 2.2, 10.77]], "Te": [[12.04, 11.57, 11.45], [11.48, 2.69, 3.65], [2.11, 6.32, 13.01], [5.11, 12.96, 9.71], [7.54, 4.48, 12.73], [6.14, 7.83, 12.81], [4.43, 5.95, 9.98], [3.57, 9.98, 8.17], [12.37, 11.93, 4.73], [5.33, 0.67, 3.06], [0.49, 4.43, 9.74], [8.24, 6.06, 7.91], [3.55, 10.83, 12.23], [10.75, 1.95, 14.0], [8.71, 10.64, 3.5], [12.38, 1.35, 10.83], [8.93, 5.69, 1.82], [9.23, 8.27, 10.62], [1.06, 7.45, 6.48], [1.02, 13.73, 12.61], [13.47, 8.01, 10.2], [14.36, 3.28, 13.89], [5.17, 6.9, 5.86], [8.67, 1.38, 10.24], [1.94, 0.22, 8.4], [4.94, 2.48, 7.36], [7.61, 10.55, 7.6], [0.37, 9.49, 3.24], [10.31, 13.0, 8.26]]}}, "density": {"method": "The volume that VASP's r²SCAN+rVV10 gave after the learned potential's quench.", "known_error": "It was about 4% under the measured density in 32 chalcogenide glasses and films.", "g_per_cm3": 5.21}, "thermal_conductivity": {"method": "Calculated by the harmonic theory of Allen and Feldman, in r²SCAN+rVV10 without spin, by our plane-wave PAW DFT code. That relaxed the cell's atoms again at its volume, to 0.003 eV/Å, and found its force constants by perturbation theory, at 300 eV and Γ. They were interpolated to 4×4×4 wavevectors. The long-ranged forces of the Born charges are left out in this cell, where the filled and empty levels at that k-point, which may be a defect's, lie within 0.5 eV, and the levels there are smeared by 0.05 eV. A mode's diffusivity sums its couplings to the others by the heat flux, and we gave that sum's delta function a Gaussian's standard deviation of 0.34 meV, which is four spacings of the lower half of the modes. The modes have Bose–Einstein statistics, and the structure is frozen at every temperature. Anharmonicity, the long free paths of sound waves, any electrons' heat and a film's interfaces are left out.", "known_error": "It usually reads low, and it failed its check on changes. For about 35 chalcogenide glasses and films at room temperature, it gave a median of about 0.75 of the measured value, and 0.6 to 1.15 for eight in ten. Most bulk selenides read about 0.7, as did Ge₂Sb₂Te₅, the best-measured film, while one laboratory's films and two Te-rich glasses mostly read high. It followed the changes among bulk Ge–Ga–Se glasses, but among like tellurides it did worse than assuming none. Other temperatures are unchecked, and many such glasses soften or crystallise below 600 K.", "at_300_k_w_per_m_k": 0.166, "along_x_y_and_z_at_300_k_w_per_m_k": [0.155, 0.182, 0.161], "by_temperature_w_per_m_k": {"100 K": 0.153, "150 K": 0.161, "200 K": 0.164, "250 K": 0.165, "300 K": 0.166, "400 K": 0.167, "500 K": 0.167, "600 K": 0.168}}, "run_times": ["r²SCAN+rVV10 relaxation, perturbation theory and Allen–Feldman sums in our DFT code (100 atoms): 932 s on 16 vCPUs (AMD EPYC)."]}